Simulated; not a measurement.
{"formula": "NH4Y(C2O4)(SO4)·H2O", "space_group": "P2_1/c", "property": "point defect", "of": {"defect": "S vacancy"}, "method": {"name": "r²SCAN+rVV10 supercell at one k-point, searched from several starting structures in PBEsol, corrected for its size, and set against HSE06's band edges", "program": "VASP 6.6.1, with our DFT code for the band edges and the permittivity, and pydefect 0.10.1 for the correction"}, "notes": ["Charges from +2 to −4 were calculated, in a supercell of 160 atoms whose images lie 10.7 Å apart. There, at one mean-value k-point, away from Γ, VASP relaxed 60 defect structures with PBEsol, and then, with r²SCAN+rVV10, the best at each charge that the defect held. A relaxation stops, often at its first step in the second functional, once it is predicted to gain under 4 meV more in the first or 8 meV in the second, and that gain is counted. One that runs out of steps may have up to 50 meV left. The size correction (after Kumagai and Oba) uses a static permittivity of 6.4 to 9.0 by axis.", "Only the nearest neighbours are listed, so longer bonds may be left out.", "The remaining notes are on the crystal's structure and ground state.", "The gap in r²SCAN+rVV10 is typically 20 to 30% too narrow, by our tests."], "caution": "Some of these results are doubtful; see the notes after them.", "values": {"stable_charges": null, "transition_levels": null, "formation_energy_with_fermi_level_at_valence_band_top_eV": null, "formation_energy_with_fermi_level_in_mid_gap_eV": null}, "structure": {"cell": {"a": 6.527, "b": 8.508, "c": 14.567, "beta": 113.03}, "sites": [["N", "4e", 0.0379, 0.156, 0.3061], ["H", "4e", 0.0403, 0.0309, 0.9253], ["H", "4e", 0.0349, 0.5932, 0.258], ["H", "4e", 0.0838, 0.6884, 0.1685], ["H", "4e", 0.1139, 0.2489, 0.7896], ["H", "4e", 0.1524, 0.086, 0.3586], ["H", "4e", 0.2771, 0.0277, 0.9242], ["Y", "4e", 0.3309, 0.244, 0.5875], ["C", "4e", 0.365, 0.531, 0.7334], ["C", "4e", 0.4138, 0.036, 0.7793], ["S", "4e", 0.2671, 0.6669, 0.0268], ["O", "4e", 0.0522, 0.7384, 0.963], ["O", "4e", 0.1844, 0.0832, 0.9528], ["O", "4e", 0.2155, 0.0523, 0.1711], ["O", "4e", 0.2558, 0.0051, 0.5062], ["O", "4e", 0.266, 0.1262, 0.7236], ["O", "4e", 0.3134, 0.6939, 0.1329], ["O", "4e", 0.3499, 0.6076, 0.8038], ["O", "4e", 0.3968, 0.5528, 0.3452], ["O", "4e", 0.4461, 0.7392, 1.0032]], "relaxed_in": "r²SCAN+rVV10", "starting_structure": "a calculated one from the Materials Project"}, "ground_state": {"method": "r²SCAN+rVV10", "program": "our DFT code", "energy_above_hull_meV_per_atom": 12, "magnetic_order": "none"}, "notes_on_the_results": {"notes": ["The band edges are HSE06's, by our DFT code, 5.2 eV apart. Aligned by the mean electrostatic potential, HSE06's valence-band top lies 0.81 eV below r²SCAN+rVV10's, and its conduction-band bottom 0.52 eV above r²SCAN+rVV10's, whose gap is 3.89 eV with the supercell's settings. Unless it is said below, a deep level stays put while those edges move, so its depth changes by that edge's shift.", "The defect's levels aren't settled, since at a charge of +2, 0, −2 and −4 a run didn't finish or didn't settle.", "The study goes on without counting those runs of the defect, so none of the numbers below is settled. That leaves no calculated state at a charge of −4, though one there may be stable. It may lie far lower, so any formation energy below may be far too high, and any charge beyond those that were calculated is a guess. As the Fermi level rises through the gap, the defect's charge goes from +2 to +1, then −1, then −2. (+2/+1) lies 0.74 eV above the valence-band top and 4.48 eV below the conduction-band bottom. (+1/−1) lies 2.66 eV above the valence-band top and 2.56 eV below the conduction-band bottom. It takes more than one electron at once, but there the charge 0 lies 0.06 eV higher, so near that a negative U isn't shown. (−1/−2) lies 3.86 eV above the valence-band top and 1.37 eV below the conduction-band bottom.", "At a charge of −2, one H atom nearby moves 2.0 Å towards the site, and then has 1 O at 0.99 Å, while 2 other H atoms move 1.2 to 1.4 Å towards the site, and 6 atoms have between them formed 2 H–O bonds of 1.00 Å and 2 O–O bonds of 1.44 Å. At a charge of −1, with one unpaired electron and 96% of the atoms' spin on three O, one H atom nearby moves 1.7 Å towards the site, and then has 1 O at 1.01 Å, while 5 other H atoms move 0.9 to 1.5 Å, and 6 atoms have between them formed 2 H–O bonds of 1.01 Å and 2 O–O bonds of 1.35 Å. At a charge of +1, with one unpaired electron and 85% of the atoms' spin on three O, one O atom nearby moves 1.5 Å, into the empty site, and then has 1 O at 1.28 Å, while one other O atom moves 1.0 Å, and 4 atoms have between them formed 2 O–O bonds of 1.28 Å. At a charge of +2, one O atom nearby moves 1.5 Å, and then has 1 O at 1.23 Å, while one other O atom moves 1.3 Å, and 4 atoms have between them formed 2 O–O bonds of 1.23 Å.", "Formation energy, not settled: 9.57 eV with the Fermi level in mid-gap (6.22 eV at the valence-band top and 5.69 eV at the conduction-band bottom), with a chemical potential, counted from the element at 0 K, of −0.01 eV for S, in equilibrium with elemental C, solid CO₂ from the Materials Project, solid Y₂(CO₃)₃ (structure by analogy), solid NH₄HCO₃ from the Materials Project, solid Y₂(SO₄)₃·8H₂O from the Materials Project and solid NH₄Y(SO₄)₂·H₂O. By these energies the crystal can't form from H₂, N₂ and O₂ at 1000 K and 1 bar (−0.71 eV for H, −1.03 eV for N and −1.10 eV for O), so, of the growths that its competing phases allow, the one that needs the least of those gases is taken, whether or not it is the best. These energies put the crystal 12 meV per atom above its competing phases of other formulas, which is within the functional's error, so it is taken as level with them, which narrows the chemical potentials' range or fixes them.", "At a charge of 0 the defect can capture an electron from the conduction-band bottom, which frees 2.62 eV. Its luminescence isn't settled, since with the atoms held the charge of −1 didn't stay on the defect, so these numbers are only for information. The atoms then rearrange, by 7.6 amu^½ Å in mass-weighted distance, and give 2.53 eV to phonons, so the emission peaks at 0.09 eV. Of that relaxation, 0.19 eV is the correction for the cell's size, mostly for the ions' polarisation beyond it. The motion and its forces are only those within the cell. An atom moves by 1.5 Å or more, so that distance is too long if a like site lies nearer. By the forces that set off that motion, the phonons' mean energy is 40 meV, and so the Huang–Rhys factor is 63. That makes the band 0.75 eV wide at half its height in the cold, and 0.93 eV at 300 K. The two states' parabolas cross 0.00 eV up, which is the classical barrier to capture without light. Any error in HSE06's gap passes into these energies. This capture is at the level (0/−1), 2.60 eV above the valence-band top and 2.62 eV below the conduction-band bottom. That isn't among the levels above, since the state at a charge of 0 misses being stable by 0.06 eV where it comes nearest. In that state, one O atom nearby moves 1.8 Å, into the empty site, and then has 2 O at 1.43 Å, while one other O atom moves 1.5 Å, and 4 atoms have between them formed 3 O–O bonds of 1.43 to 1.46 Å.", "At a charge of +2, +1, 0, −2 and −4 at least one starting structure didn't settle, or rearranged the whole cell, and is left out. At the higher charges, the vacancy's holes can bond the anions around it in many ways. So further starting structures brought those anions together, or moved one towards the empty site. The most promising new structures, if any, were also relaxed in r²SCAN+rVV10, and count where it finds them clearly lower. A still lower one isn't ruled out."], "on_the_method": {"known_error": "This sort of defect wasn't checked systematically, but donors' levels deeper than 0.1 eV were 0.4 eV from measured ones on average, and anion vacancies' 0.6 eV; formation energies were 0.5 eV off for Schottky and Frenkel pairs, nearly all in halides, and a like calculation of neutral oxygen vacancies was 0.8 eV off."}}, "run_times": {"this_property": ["Our DFT code, r²SCAN single point, 2 runs (80 atoms): 9 s (18 k-points) and 20 s (48 k-points) on 16 vCPUs (AMD EPYC).", "Our DFT code, r²SCAN single point with band energies, 3 runs (80 atoms): from 13 s (18 k-points, bands at 5 k-points) to 25 s (18 k-points, bands at 42 k-points) on 16 vCPUs (AMD EPYC), summing to 55 s.", "Our DFT code, HSE06 single point with band energies (80 atoms, 8 k-points, bands at 2 k-points): 2.9 min on 32 vCPUs (AMD EPYC).", "Our DFT code, r²SCAN DFPT Γ-point phonons, permittivity and Born charges with their ground state (80 atoms, 18 k-points, further k-points of its own for the field's response): 5.8 min on 16 vCPUs (AMD EPYC).", "pydefect, finite-size charge corrections, 54 runs: 2 to 5 s each on 4 vCPUs, summing to 2.5 min.", "Its runs, timed or not, include those on the perfect crystal, and any on an element, but not those behind its hull of competing phases."]}}